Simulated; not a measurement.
{"formula": "NiRu5Al6", "space_group": "Immm", "property": "Bader charges", "method": {"name": "r²SCAN, with Bader's analysis of the density", "program": "our DFT code", "known_error": "In our tests on over 100 crystals, our DFT code's and VASP's mean charges of an element differed by 0.01 e in the median, and by about 0.3 e at most, in perchlorates, where our DFT code's match a calculation with all the electrons."}, "notes": ["A Bader charge is not an oxidation state: in a salt it's usually smaller, and in an alloy it also counts how the atoms share the space.", "Our own script averages the atoms' charges, and gives any maximum of the density on a bond between two like atoms of a non-metal or metalloid to those atoms.", "Electrons between the atoms, as in an electride, count as an atom's unless the density has a maximum there."], "structure": {"cell": {"a": 4.189, "b": 5.95, "c": 12.554}, "sites": [["Ni", "2a", 0, 0, 0], ["Ru", "2d", 0.5, 0, 0.5], ["Ru", "4i", 0, 0, 0.3323], ["Ru", "4j", 0.5, 0, 0.1603], ["Al", "4h", 0, 0.2448, 0.5], ["Al", "8l", 0, 0.2522, 0.1679]], "relaxed_in": "r²SCAN", "starting_structure": "a calculated one from the Alexandria database"}, "values": {"mean_charges_e": {"Ni": -0.98, "Ru": -2.25, "Al": 2.04}, "mean_basin_volumes_Å3": {"Ni": 15.4, "Ru": 22.1, "Al": 5.1}}, "ground_state": {"method": "r²SCAN", "program": "our DFT code", "energy_above_hull_meV_per_atom": 8, "magnetic_order": "none"}, "run_times": {"this_property": ["Our DFT code, r²SCAN single point with Bader charges (12 atoms, 560 k-points): 37 s on 4 vCPUs (AMD EPYC)."]}}